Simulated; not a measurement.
{"formula": "Mg2SeS", "space_group": "R-3m", "property": "Seebeck coefficient against doping and temperature", "of": {"carriers": "electrons"}, "method": {"name": "Boltzmann equation at a constant relaxation time, on HSE06's bands with spin–orbit coupling, as our own script fitted them to its levels and r²SCAN's", "program": "The DFT code and BoltzTraP2 26.3.1"}, "notes": ["BoltzTraP2 interpolated the bands from 226 k-points that symmetry leaves distinct, and misses further points near the edges by about 1 meV.", "Each mass is that of one parabolic band with as many electrons and the same conductivity or Seebeck coefficient.", "The values without an axis are for grains of all orientations side by side.", "While one sign of carrier conducts, the coefficient depends on how the relaxation time changes with energy, and not on its length. The second set of values has scattering in proportion to the density of states, which in doped crystals missed measurements by more, nearly always falling short, and sometimes had the wrong sign.", "The highest power factor is sought among the dopings of 10¹⁷ to 10²¹ per cm³ that give the coefficient the carriers' own sign, and leave the Fermi level within 0.5 eV of the gap.", "Doping only moves the Fermi level in the static crystal's bands, which is crude at 10²¹ per cm³. Phonon drag and polarons are left out, and whether the crystal can be so doped or so heated isn't calculated.", "The remaining notes are on the crystal's structure and ground state.", "The gap in r²SCAN is typically 20 to 30% too narrow, by our tests."], "caution": "Some of these results are doubtful; see the notes after them.", "structure": {"cell": {"a": 3.775, "c": 18.497}, "sites": [["Mg", "6c", 0, 0, 0.2469], ["Se", "3a", 0, 0, 0], ["S", "3b", 0, 0, 0.5]], "relaxed_in": "r²SCAN", "starting_structure": "a calculated one from the Alexandria database"}, "values": {"net_doping_per_cm3": [1e+18, 1e+19, 1e+20, 1e+21], "seebeck_coefficient_microvolt_per_K": {"300 K": [-441, -248, -89, -22], "600 K": [-532, -335, -154, -43], "900 K": [-586, -388, -200, -65]}, "seebeck_coefficient_with_scattering_by_density_of_states_microvolt_per_K": {"300 K": [-391, -202, -60, -10], "600 K": [-482, -287, -113, -20], "900 K": [-535, -338, -154, -32]}, "seebeck_coefficient_by_axis_microvolt_per_K": {"a": {"300 K": [-441, -248, -89, -22], "600 K": [-532, -335, -154, -43], "900 K": [-586, -388, -200, -65]}, "c": {"300 K": [-441, -248, -89, -22], "600 K": [-532, -335, -154, -43], "900 K": [-586, -388, -200, -65]}}, "conductivity_over_relaxation_time_1e18_per_ohm_m_s": {"300 K": [0.089, 0.89, 8.6, 73], "600 K": [0.086, 0.86, 8.4, 73], "900 K": [0.084, 0.84, 8.2, 72]}, "conductivity_over_relaxation_time_by_axis_1e18_per_ohm_m_s": {"a": {"300 K": [0.09, 0.89, 8.7, 73], "600 K": [0.087, 0.87, 8.5, 73], "900 K": [0.084, 0.84, 8.3, 72]}, "c": {"300 K": [0.088, 0.88, 8.5, 72], "600 K": [0.085, 0.85, 8.3, 72], "900 K": [0.083, 0.83, 8.1, 71]}}, "fermi_level_above_the_conduction_band_bottom_eV": {"300 K": [-0.07, 0.0, 0.11, 0.49], "600 K": [-0.19, -0.07, 0.09, 0.48], "900 K": [-0.33, -0.15, 0.06, 0.48]}, "conductivity_mass_in_electron_masses": {"300 K": [0.32, 0.32, 0.33, 0.39], "600 K": [0.33, 0.33, 0.33, 0.39], "900 K": [0.34, 0.34, 0.34, 0.39]}, "seebeck_mass_in_electron_masses": {"300 K": [0.67, 0.67, 0.67, 0.72], "600 K": [0.67, 0.67, 0.68, 0.73], "900 K": [0.68, 0.68, 0.69, 0.74]}, "highest_power_factor_over_relaxation_time_1e10_W_per_m_K2_s": {"300 K": 7.2, "600 K": 20, "900 K": 36}, "doping_at_that_power_factor_per_cm3": {"300 K": 5e+19, "600 K": 1e+20, "900 K": 3e+20}, "seebeck_coefficient_at_that_power_factor_microvolt_per_K": {"300 K": -131, "600 K": -133, "900 K": -134}, "gap_of_these_bands_eV": 2.75}, "ground_state": {"method": "r²SCAN", "program": "dft", "energy_above_hull_meV_per_atom": 19, "magnetic_order": "none"}, "notes_on_the_results": {"notes": ["The bands are r²SCAN's, corrected by a fit to HSE06's own levels at 58 k-points. Near the edges the fit misses a point that is left out of it by about 1 meV, on average.", "The bands have a gap of 2.75 eV, against a gap of 2.53 eV in r²SCAN with spin–orbit coupling.", "Within 0.3 eV of their bottom, the conduction bands have minima at the zone-boundary point k = (0, 0.5, 1) (3 valleys). Here k is in the reciprocal axes of the conventional cell. Valleys with a barrier of under 15 meV between them count as one."], "on_the_method": {"known_error": "In our only tests with gaps over 1 eV in r²SCAN, on three oxides and TiCoSb, whose gaps reach 2.2 eV, it fell short of all 14 measured coefficients, typically by a third."}}, "run_times": {"this_property": ["r²SCAN+SOC single point with band energies, 4 runs (4 atoms, 108 k-points): from 8 s (bands at 10 k-points) to 17 s (bands at 74 k-points) on 4 vCPUs (AMD EPYC), summing to 45 s.", "r²SCAN+SOC single point with band energies (4 atoms, 108 k-points, bands at 122 k-points): 5 s on 16 vCPUs (AMD EPYC).", "Gaussian-process model of a hybrid's correction to the bands, 3 runs: 1 s each on 4 vCPUs (Intel Xeon), summing to 3 s.", "HSE06+SOC single point with band energies, 2 runs (4 atoms, 64 k-points, light settings): 30 s (bands at 28 k-points) and 31 s (bands at 20 k-points) on 16 vCPUs (AMD EPYC).", "BoltzTraP2, band interpolation and Boltzmann transport (4 atoms, 4 bands, 226 irreducible k-points): 5 s on 4 vCPUs (Intel Xeon).", "BoltzTraP2, band interpolation and search for valleys (4 atoms, 4 bands, 226 irreducible k-points): 3 s on 4 vCPUs (Intel Xeon).", "Together these used 21 vCPU-minutes."]}}